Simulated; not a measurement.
{"formula": "RbMgCl3", "space_group": "P6_3/mmc", "property": "infrared spectrum", "method": {"name": "r²SCAN+rVV10, from the harmonic vibrations at Γ and the Born charges, with the response to a field in r²SCAN", "program": "dft", "known_error": "In our tests of r²SCAN on 200 measured infrared and Raman lines of 41 crystals, half of the frequencies were within 1.6% and nine in ten within 7%, soft ones worst, but no intensity was compared with a measurement."}, "notes": ["Only a few kinds of bond are examined in naming a mode's motion, so it may also stretch others.", "The lines are at their harmonic, transverse frequencies. Stability away from Γ wasn't calculated. Intensities are areas, averaged over directions and for a mole of the formula as it's written. A relative one has the largest as 100, and is null where symmetry forbids the line. Brackets give the direction of the field that is absorbed. Only the main shares of the kinetic energy are given.", "The remaining notes are on the crystal's structure and ground state.", "The gap of a halide in r²SCAN+rVV10 is typically 25 to 35% too narrow, by our tests."], "caution": "Some of these results are doubtful; see the notes after them.", "values": {"infrared_active_lines": 12, "strongest_line_cm-1": 294, "its_intensity_km_per_mol": 450, "total_intensity_km_per_mol": 953, "highest_polar_longitudinal_frequency_cm-1": 355, "lines": [{"frequency_cm-1": 5, "symmetry": "E2u", "relative_intensity": null, "raman_active": false, "kinetic_energy": "Cl 79%, Rb 16%"}, {"frequency_cm-1": 30, "symmetry": "B1u", "relative_intensity": null, "raman_active": false, "kinetic_energy": "Cl 100%"}, {"frequency_cm-1": 44, "symmetry": "A2u (∥ c)", "relative_intensity": 2, "raman_active": false, "kinetic_energy": "Rb 87%"}, {"frequency_cm-1": 49, "symmetry": "B2u", "relative_intensity": null, "raman_active": false, "kinetic_energy": "Rb 99%"}, {"frequency_cm-1": 55, "symmetry": "E2g", "relative_intensity": null, "raman_active": true, "kinetic_energy": "Rb 91%"}, {"frequency_cm-1": 59, "symmetry": "E1u (⊥ c)", "relative_intensity": 0, "raman_active": false, "kinetic_energy": "Rb 54%, Cl 46%"}, {"frequency_cm-1": 63, "symmetry": "B1g", "relative_intensity": null, "raman_active": false, "kinetic_energy": "Rb 99%"}, {"frequency_cm-1": 65, "symmetry": "E2u", "relative_intensity": null, "raman_active": false, "kinetic_energy": "Rb 83%, Cl 17%"}, {"frequency_cm-1": 65, "symmetry": "A2u (∥ c)", "relative_intensity": 4, "raman_active": false, "kinetic_energy": "Rb 74%, Cl 21%"}, {"frequency_cm-1": 66, "symmetry": "E1u (⊥ c)", "relative_intensity": 1, "raman_active": false, "kinetic_energy": "Cl 54%, Rb 45%"}, {"frequency_cm-1": 69, "symmetry": "A1u", "relative_intensity": null, "raman_active": false, "kinetic_energy": "Cl 100%"}, {"frequency_cm-1": 74, "symmetry": "E1u (⊥ c)", "relative_intensity": 15, "raman_active": false, "kinetic_energy": "Rb 60%, Cl 33%"}, {"frequency_cm-1": 88, "symmetry": "A2g", "relative_intensity": null, "raman_active": false, "kinetic_energy": "Cl 100%"}, {"frequency_cm-1": 104, "symmetry": "E2g", "relative_intensity": null, "raman_active": true, "kinetic_energy": "Cl 84%"}, {"frequency_cm-1": 105, "symmetry": "B1u", "relative_intensity": null, "raman_active": false, "kinetic_energy": "Cl 100%"}, {"frequency_cm-1": 121, "symmetry": "E2u", "relative_intensity": null, "raman_active": false, "kinetic_energy": "Cl 90%"}, {"frequency_cm-1": 133, "symmetry": "E1u (⊥ c)", "relative_intensity": 4, "raman_active": false, "kinetic_energy": "Cl 96%"}, {"frequency_cm-1": 135, "symmetry": "B2u", "relative_intensity": null, "raman_active": false, "kinetic_energy": "Cl 95%"}, {"frequency_cm-1": 146, "symmetry": "E2u", "relative_intensity": null, "raman_active": false, "kinetic_energy": "Cl 54%, Mg 46%"}, {"frequency_cm-1": 148, "symmetry": "A2u (∥ c)", "relative_intensity": 9, "raman_active": false, "kinetic_energy": "Cl 83%, Mg 17%"}, {"frequency_cm-1": 149, "symmetry": "B1g", "relative_intensity": null, "raman_active": false, "kinetic_energy": "Cl 78%, Mg 22%"}, {"frequency_cm-1": 156, "symmetry": "E2u", "relative_intensity": null, "raman_active": false, "kinetic_energy": "Cl 99%"}, {"frequency_cm-1": 158, "symmetry": "E1g", "relative_intensity": null, "raman_active": true, "kinetic_energy": "Cl 96%"}, {"frequency_cm-1": 173, "symmetry": "E1u (⊥ c)", "relative_intensity": 10, "raman_active": false, "kinetic_energy": "Cl 89%"}, {"frequency_cm-1": 182, "symmetry": "E2g", "relative_intensity": null, "raman_active": true, "kinetic_energy": "Cl 95%"}, {"frequency_cm-1": 207, "symmetry": "E1u (⊥ c)", "relative_intensity": 4, "raman_active": false, "kinetic_energy": "Cl 90%", "motion": "stretches Mg–Cl"}, {"frequency_cm-1": 209, "symmetry": "B2u", "relative_intensity": null, "raman_active": false, "kinetic_energy": "Cl 75%, Mg 25%"}, {"frequency_cm-1": 232, "symmetry": "A2u (∥ c)", "relative_intensity": 35, "raman_active": false, "kinetic_energy": "Cl 56%, Mg 43%", "motion": "stretches Mg–Cl"}, {"frequency_cm-1": 242, "symmetry": "A1g", "relative_intensity": null, "raman_active": true, "kinetic_energy": "Cl 89%"}, {"frequency_cm-1": 252, "symmetry": "E1g", "relative_intensity": null, "raman_active": true, "kinetic_energy": "Mg 96%", "motion": "stretches Mg–Cl"}, {"frequency_cm-1": 273, "symmetry": "B2u", "relative_intensity": null, "raman_active": false, "kinetic_energy": "Cl 93%", "motion": "stretches Mg–Cl"}, {"frequency_cm-1": 279, "symmetry": "E2u", "relative_intensity": null, "raman_active": false, "kinetic_energy": "Cl 60%, Mg 40%", "motion": "stretches Mg–Cl"}, {"frequency_cm-1": 294, "symmetry": "E1u (⊥ c)", "relative_intensity": 100, "raman_active": false, "kinetic_energy": "Mg 57%, Cl 43%", "motion": "stretches Mg–Cl"}, {"frequency_cm-1": 306, "symmetry": "E2g", "relative_intensity": null, "raman_active": true, "kinetic_energy": "Mg 86%", "motion": "stretches Mg–Cl"}, {"frequency_cm-1": 309, "symmetry": "A2u (∥ c)", "relative_intensity": 26, "raman_active": false, "kinetic_energy": "Cl 79%, Mg 21%", "motion": "stretches Mg–Cl"}, {"frequency_cm-1": 318, "symmetry": "B1g", "relative_intensity": null, "raman_active": false, "kinetic_energy": "Mg 78%, Cl 22%", "motion": "stretches Mg–Cl"}, {"frequency_cm-1": 345, "symmetry": "A1g", "relative_intensity": null, "raman_active": true, "kinetic_energy": "Mg 89%", "motion": "stretches Mg–Cl"}, {"frequency_cm-1": 375, "symmetry": "B2u", "relative_intensity": null, "raman_active": false, "kinetic_energy": "Mg 64%, Cl 36%", "motion": "stretches Mg–Cl"}]}, "structure": {"cell": {"a": 7.036, "c": 11.773}, "sites": [["Rb", "2a", 0, 0, 0], ["Rb", "2c", "1/3", "2/3", 0.25], ["Mg", "4f", "1/3", "2/3", 0.6184], ["Cl", "6g", 0.5, 0, 0], ["Cl", "6h", 0.8274, 0.6548, 0.25]], "relaxed_in": "r²SCAN+rVV10", "starting_structure": "a calculated one from the Materials Project"}, "ground_state": {"method": "r²SCAN+rVV10", "program": "dft", "energy_above_hull_meV_per_atom": 0, "magnetic_order": "none"}, "notes_on_the_results": {"notes": ["By symmetry, the optical modes are 2A1g + 2E1g + 4E2g, seen in Raman spectra alone; 5A2u + 7E1u, seen in infrared spectra alone; and A1u + A2g + 3B1g + 2B1u + 5B2u + 6E2u, seen in neither.", "The Born charges, as means over directions and each element's atoms, are 1.27 for Rb, 2.13 for Mg and −1.14 for Cl. A line's dipole needn't follow from the mean Born charges, since their principal values run from −1.81 to −0.84 for Cl.", "The lowest vibration at Γ, at 5 cm⁻¹, is too near zero to tell whether the crystal would distort."]}, "run_times": {"this_property": ["r²SCAN+rVV10 finite-difference Γ-point phonons with their ground state (20 atoms, 32 k-points): 56 s on 16 vCPUs (AMD EPYC).", "r²SCAN DFPT permittivity and Born charges with their ground state (20 atoms, 32 k-points, further k-points of its own for the field's response): 19 s on 16 vCPUs (AMD EPYC).", "Together these used 20 vCPU-minutes."]}}